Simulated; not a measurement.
{"formula": "Au5Sb4", "space_group": "I4/m", "property": "Bader charges", "method": {"name": "r²SCAN+rVV10, with Bader's analysis of the density", "program": "our DFT code", "known_error": "In our tests on over 100 crystals, our DFT code's and VASP's mean charges of an element differed by 0.01 e in the median, and by about 0.3 e at most, in perchlorates, where our DFT code's match a calculation with all the electrons."}, "notes": ["Sites are numbered by element in the order of the structure's list, and are given only where an element's atoms differ by 0.05 e or more.", "A Bader charge is not an oxidation state: in a salt it's usually smaller, and in an alloy it also counts how the atoms share the space.", "Our own script averages the atoms' charges, and gives any maximum of the density on a bond between two like atoms of a non-metal or metalloid to those atoms.", "Electrons between the atoms, as in an electride, count as an atom's unless the density has a maximum there.", "The values leave out spin–orbit coupling."], "values": {"mean_charges_e": {"Au": -0.46, "Sb": 0.58}, "charges_of_unlike_sites_e": {"Au1": -0.38, "Au2": -0.48}, "mean_basin_volumes_Å3": {"Au": 26.1, "Sb": 21.8}}, "structure": {"cell": {"a": 8.918, "c": 5.471}, "sites": [["Au", "2a", 0, 0, 0], ["Au", "8h", 0.2041, 0.4222, 0], ["Sb", "8h", 0.1275, 0.7188, 0]], "relaxed_in": "r²SCAN+rVV10", "starting_structure": "a calculated one from the Alexandria database"}, "ground_state": {"method": "r²SCAN+rVV10", "program": "our DFT code", "energy_above_hull_meV_per_atom": 113, "magnetic_order": "none"}, "notes_on_the_results": {"notes": ["The remaining notes are on the crystal's structure and ground state.", "Another structure of this formula, one from OQMD in space group P2_1/c, lies 68 meV per atom below the crystal."]}, "run_times": {"this_property": ["Our DFT code, r²SCAN+rVV10 single point with Bader charges (9 atoms, 384 k-points): 14 s on 16 vCPUs (Intel Xeon)."]}}